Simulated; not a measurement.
{"formula": "Ca6GaSi2", "space_group": "Immm", "property": "plasma frequency and Fermi velocity", "method": {"name": "r²SCAN", "program": "The DFT code and BoltzTraP2 26.3.1", "known_error": "In our tests on 28 metals, its plasma frequencies missed the measured ones by 13% in the median and were mostly too high, most of all in the magnets Fe and FeSn, at 1.7 and 2.6 times the measured."}, "notes": ["BoltzTraP2 interpolated the bands from 1245 irreducible k-points. The sums over the Fermi surface are at 300 K, without spin–orbit coupling. The plasma frequency is Drude's, unscreened. All electrons are taken to have one mean free path λ, which isn't calculated. Correlations that make electrons heavier are left out.", "These are the figures of the magnetic order that is given, and can change much with that order."], "caution": "The crystal's structure or ground state is in some doubt; see the notes after the results.", "structure": {"cell": {"a": 9.824, "b": 9.895, "c": 10.721}, "sites": [["Ca", "8l", 0, 0.1923, 0.2488], ["Ca", "8m", 0.3123, 0, 0.3336], ["Ca", "8n", 0.2746, 0.1788, 0], ["Ga", "2a", 0, 0, 0], ["Ga", "2c", 0.5, 0.5, 0], ["Si", "4g", 0, 0.3329, 0], ["Si", "4j", 0.5, 0, 0.1122]], "relaxed_in": "r²SCAN", "starting_structure": "a calculated one from the Alexandria database"}, "values": {"plasma_frequency_eV": 2.04, "rms_fermi_velocity_1e5_m_per_s": 3.09, "resistivity_times_mean_free_path_1e-16_ohm_m2": 52.2, "lowest_plasma_frequency_eV": 1.08, "highest_plasma_frequency_eV": 3.18, "resistivity_times_mean_free_path_along_best_axis_1e-16_ohm_m2": 32.2, "resistivity_times_mean_free_path_along_worst_axis_1e-16_ohm_m2": 76.1, "spin_polarisation_of_current_percent": -23}, "ground_state": {"method": "r²SCAN", "program": "dft", "energy_above_hull_meV_per_atom": 77, "magnetic_order": "ferromagnetic", "kind_of_order_is_decided_in_this_method": false}, "notes_on_the_results": {"notes": ["The plasma frequency is 3.18 eV along b, 1.11 along c and 1.08 along a, with a root mean square of 2.04.", "The resistivity times λ is 32.2 × 10⁻¹⁶ Ω m² along b, 75.6 along c and 76.1 along a, with a harmonic mean of 52.2.", "The mean plasma frequency is 1.27 eV for the majority spin and 1.60 eV for the minority spin, which add in squares. In these sums the two spins have 0.43 and 0.05 states per eV and atom, with root-mean-square velocities of 2.04 and 7.21 × 10⁵ m/s. With one relaxation time, the current's spin polarisation is 23%, in favour of the minority spin.", "The remaining notes are on the crystal's structure and ground state.", "The magnetic order is undecided, since a rougher run with opposed spins, which are slight within the atomic spheres, ended near or below parallel spins and wasn't followed up. DFT often gives a metal weak moments that the real one lacks, so this one's may not be real."]}, "run_times": {"this_property": ["r²SCAN single point with band energies, 10 runs (18 atoms, 192 k-points, spin-polarised): from 49 s (bands at 38 k-points) to 2.9 min (bands at 622 k-points) on 16 vCPUs (AMD EPYC), summing to 21 min.", "BoltzTraP2, band interpolation and Boltzmann transport, 5 runs (18 atoms): from 5 s (14 bands, 38 irreducible k-points) to 17 s (16 bands, 1,245 irreducible k-points) on 4 vCPUs (AMD EPYC), summing to 39 s.", "Together these used 5.5 vCPU-hours."]}}